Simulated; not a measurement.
{"film": "amorphous Ga–Zn oxide (Ga:Zn = 1:1)", "defect": "an oxygen vacancy", "method": "Plane-wave PAW DFT in VASP 6.6.1, with the potentials In_d, Ga_d_GW, Zn, O and H, at 450 eV, in a periodic amorphous cell of about 72 metal atoms, made self-consistent at the one k-point (¼, ¼, ¼). Each run begins with a rough one in PBEsol, which in a charged cell gives a BRMIX warning, as it starts from neutral atoms. Every run is a single point at a structure that r²SCAN relaxed in our DFT code, in a cell that a learned potential had quenched. A defect's structure is a minimum from a search about one site. It needn't be the lowest there, nor its charge the stable one. The cell has one defect for about 100 O, and a uniform background cancels any charge. Its O are matched to the perfect film's by the least movement, which also names any vacant site, and a distance from the defect is from the nearest of that site and its H. r²SCAN and LAK are meta-GGAs, and HSE06 is a screened hybrid. A quadrupole coupling, as NMR sees it, is C_Q = eQV_zz/h, where V_zz is the largest principal value in size of the electric field gradient at the nucleus, with the atoms at rest and no spin. η is that tensor's asymmetry, from 0 to 1, and near 1 the sign of C_Q means little. Q is 2.85783 for ²H, −25.58 for ¹⁷O, 772 for ¹¹⁵In, 107 for ⁷¹Ga and 122 for ⁶⁷Zn, in mb (Pyykkö, Mol. Phys. 116, 1328, 2018), the last good to 8%. The cores are frozen, so their polarisation is left out. The atoms described are any H, any hydroxyl's O, the nearest metal to any H on metal and, where electrons are trapped, the nearby metal or pair of metals whose spheres gain most s electrons in r²SCAN. Beside an H, those must also match the metals that hold the electrons in our DFT code. If that leaves no O or no metal, the most changed one is added, which is that within 4 Å whose 1s level the defect moves most, up or down. In, Ga and Zn count as bonded to O within 2.65, 2.35 and 2.5 Å, and to H within 2.45, 2.2 and 2.25, and H to O within 1.3.", "film's_making": "The film is modelled by 8 cubic, periodic and stoichiometric cells of 162 atoms, with no surface and no hydrogen of their own. A learned potential cooled each from a melt, at 10 K/ps from 1,900 to 700 K, at no pressure. r²SCAN relaxed the cells to zero pressure, though a cube keeps a shear stress of about 1 GPa, and aged them: it put a vacancy (neutral, and +2) or a proton at each O, or a hydride beside each metal atom, relaxed, undid that and relaxed again, and kept any form that was over 0.04 eV lower with no O–O or metal–metal bond. A wider search can still find lower ones. A sputtered or ALD film isn't made so, and its structure may differ.", "known_errors": "Against PySCF's r²SCAN with all electrons in 11 small molecules, the gradients at In, Ga and Zn were on average 10 to 12% too small with the usual potentials, and 2 to 4% with semicore ones, which free the next s and p shells. With either they were about 4% too small at O, and 3% too large at H. In four cells of amorphous InGaZnO₄, semicore potentials raised In's by 10%, Ga's by 9% and Zn's by 4%. No value here is corrected for that. In five defects' cells with the usual potentials, a cutoff of 600 eV or four k-points moved an element's in r²SCAN by under 1% on average. No larger cell was tried, and no second code has repeated a film.", "lab_check": "Against seven measured couplings of Zn, Ga and O in crystalline oxides and hydroxides, r²SCAN's median miss was 20%, which misses our bar of 15%, LAK's 20% and HSE06's 18%. r²SCAN's were 20 to 26% too small at three Ga, 43% at the one Zn, and up to 17% too large at three O. With semicore potentials, which we tried afterwards, its median miss was 18%. We found none at In or H, or in a film.", "series": "Quadrupole couplings: oxygen vacancies in amorphous Ga–Zn oxide (Ga:Zn = 1:1)", "cell": {"name": "cell 7, site 116", "atoms_with_no_defect": "Ga36 Zn36 O90", "side_Å": 12.69, "film's_density_g/cm³": 5.17}, "charge": "0", "metals_about_the_vacant_site_in_the_perfect_film": "Ga2Zn", "atoms_within_4_Å_of_the_defect_or_described_below,_by_their_numbers_in_this_cell,_xyz_in_Å": "the vacant site: 0.00 0.00 0.00; Ga 8: 0.52 0.22 1.44; Ga 9: -1.21 1.13 -0.18; Zn 60: 0.28 -1.58 -1.95; O 138: -1.41 1.41 -2.02; O 156: 0.38 -1.39 2.49; O 102: 1.06 -0.03 -2.73; O 126: -2.98 0.55 0.22; O 74: 2.00 1.27 1.97; O 125: -1.56 -2.13 -1.73; O 122: -0.43 1.02 2.98; O 97: -1.37 2.77 0.82; O 76: 2.92 -1.24 1.22; O 90: 1.87 -2.52 -1.35; Ga 12: 0.05 1.43 -3.17; O 154: -0.09 -3.72 0.14; Ga 35: -1.87 -3.27 -0.22; Zn 46: -3.43 -0.77 1.62; Ga 18: -0.87 -0.56 3.82; Ga 21: -1.17 2.70 2.65; Zn 45: 0.30 -3.43 2.03", "nuclei": [{"nucleus": "¹⁷O of atom 76", "is": "the most changed O within 4 Å", "neighbours_(and_how_many_O_each_metal_has)": "Ga at 1.80 Å (4 O), Zn at 1.95 Å (4 O), Zn at 1.98 Å (4 O)", "from_the_defect_Å": 3.4, "in_the_perfect_film": "Ga at 1.84 Å (4 O), Zn at 2.01 Å (4 O), Zn at 2.04 Å (4 O), Ga at 2.22 Å (5 O)", "moved_from_there_Å": 0.15, "in_the_perfect_film_in_r²SCAN": {"C_Q_MHz": -4.09, "η": 0.32}, "C_Q_MHz": {"r²SCAN": -5.35, "LAK": -5.09, "HSE06": -5.52}, "η": {"r²SCAN": 0.58, "LAK": 0.57, "HSE06": 0.58}}, {"nucleus": "⁷¹Ga of atom 8", "is": "a metal with a share of the trapped electrons", "neighbours": "O at 1.89, 1.93 and 1.98 Å; nearest metal Ga at 2.54 Å", "from_the_defect_Å": 1.55, "in_the_perfect_film": "O at 1.83, 1.86, 1.89, 1.99 and 2.22 Å; nearest metal Ga at 2.87 Å", "moved_from_there_Å": 0.49, "s_electrons_gained_in_r²SCAN": 0.12, "in_the_perfect_film_in_r²SCAN": {"C_Q_MHz": 22.9, "η": 0.31}, "C_Q_MHz": {"r²SCAN": 26.0, "LAK": 26.9, "HSE06": 27.1}, "η": {"r²SCAN": 0.76, "LAK": 0.79, "HSE06": 0.76}}, {"nucleus": "⁷¹Ga of atom 9", "is": "a metal with a share of the trapped electrons", "neighbours": "O at 1.88, 1.91 and 1.92 Å; nearest metal Ga at 2.54 Å", "from_the_defect_Å": 1.66, "in_the_perfect_film": "O at 1.84, 1.84, 1.86 and 1.87 Å; nearest metal Zn at 3.13 Å", "moved_from_there_Å": 0.23, "s_electrons_gained_in_r²SCAN": 0.08, "in_the_perfect_film_in_r²SCAN": {"C_Q_MHz": 7.3, "η": 0.37}, "C_Q_MHz": {"r²SCAN": -14.4, "LAK": -15.5, "HSE06": -15.4}, "η": {"r²SCAN": 0.8, "LAK": 0.74, "HSE06": 0.78}}], "other_atoms_within_4_Å": {"columns": "the atom (and its neighbours), its distance from the defect in Å, C_Q in MHz in the perfect film in r²SCAN, the same here in r²SCAN, LAK and HSE06, and η here in r²SCAN", "rows": ["Zn 60 (3 O, was 4 O) 2.53 9.7 45.1 46.1 45.7 0.28", "O 138 (Ga2Zn) 2.84 5.01 5.11 4.77 5.31 0.75", "O 156 (Ga2Zn2) 2.88 2.63 2.60 2.44 2.77 0.49", "O 102 (Ga2Zn) 2.93 5.21 4.86 4.45 5.06 0.21", "O 126 (GaZn3) 3.04 2.34 2.17 1.99 2.27 0.35", "O 74 (Ga2Zn) 3.08 4.09 4.82 4.41 5.00 0.54", "O 125 (Ga2Zn) 3.15 6.23 6.29 5.93 6.46 0.35", "O 122 (Ga3) 3.18 4.03 3.46 3.23 3.64 0.97", "O 97 (Ga2Zn) 3.20 4.84 4.00 3.70 4.20 0.89", "O 90 (Ga2Zn) 3.42 4.54 4.67 4.37 4.84 0.69", "Ga 12 (4 O) 3.48 -9.8 11.6 11.5 11.8 0.54", "O 154 (Ga2Zn) 3.73 6.41 6.52 6.13 6.67 0.37", "Ga 35 (4 O) 3.77 14.9 15.1 15.1 15.7 0.51", "Zn 46 (4 O) 3.87 25.7 26.0 26.5 26.3 0.56", "Ga 18 (5 O, was 4 O) 3.96 22.7 22.6 23.0 23.3 0.47", "Ga 21 (4 O) 3.96 -11.7 -16.9 -16.8 -17.6 0.81", "Zn 45 (4 O) 3.99 17.1 17.3 17.6 17.8 0.20"]}, "run_times": ["r²SCAN ground state, with core levels and field gradients, in VASP, 2 runs (161 to 162 atoms): 428 to 645 s each on 16 vCPUs (AMD EPYC).", "LAK ground state, with core levels and field gradients, in VASP (161 atoms): 638 s on 16 vCPUs (AMD EPYC).", "HSE06 ground state, with core levels and field gradients, in VASP (161 atoms): 2,614 s on 16 vCPUs (Intel Xeon)."]}